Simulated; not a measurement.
{"formula": "TbBi2O4I", "space_group": "P4/mmm", "property": "refractive index and optical absorption", "method": {"name": "r²SCAN by independent particles, moved to HSE06's gap, without excitons, local fields, phonons or spin–orbit coupling", "program": "Our DFT code (and our DFT code for the ground state's spin–orbit coupling)"}, "notes": ["If p, d or f levels of Bi and I form a band edge, spin–orbit coupling mixes them, which can shrink the spread between polarisations. The 4f electrons of Tb are held in the core, so every transition from or to them is missing, and the real crystal can absorb light below these onsets.", "The onsets share the error of HSE06's gap. In our tests on 56 compounds of Tl, Pb or Bi, HSE06 without spin–orbit coupling missed the measured gap by 0.5 eV on average, and was usually too wide.", "The remaining notes are on the crystal's structure and ground state.", "Tb is calculated as trivalent, with its 4f electrons held in the core, so their moment and levels are left out. Its PAW file is pslibrary's, regenerated with an added f projector that was set by agreement with VASP.", "The gap in r²SCAN is typically 20 to 30% too narrow, by our tests.", "With spin–orbit coupling a gap in r²SCAN is usually too narrow, so it needn't be nearer the real one than the gap without."], "values": {"refractive_index_at_long_wavelengths": 2.41, "electronic_permittivity": 5.83, "refractive_index_at_589_nm": 2.56, "refractive_index_at_589_nm_by_polarisation": {"across c": 2.6, "along c": 2.48}, "birefringence_at_long_wavelengths": 0.095, "birefringence_at_589_nm": 0.122, "abbe_number": null, "onset_of_direct_absorption_at_1_per_μm_eV": 2.68, "onset_above_band_gap_eV": 0.53, "onset_of_direct_absorption_at_10_per_μm_eV": 3.54, "direct_absorption_at_589_nm_per_μm": 0, "efficiency_of_an_ideal_solar_cell_0.5_μm_thick_by_direct_absorption_percent": 6.8}, "structure": {"cell": {"a": 3.918, "c": 9.684}, "sites": [["Tb", "1a", 0, 0, 0], ["Bi", "2h", 0.5, 0.5, 0.2549], ["O", "4i", 0, 0.5, 0.1426], ["I", "1b", 0, 0, 0.5]], "relaxed_in": "r²SCAN", "starting_structure": "a measured one from the Crystallography Open Database"}, "ground_state": {"method": "r²SCAN", "program": "Our DFT code, and our DFT code for spin–orbit coupling", "energy_above_hull_meV_per_atom": 0, "magnetic_order_without_4f_moments": "none"}, "notes_on_the_results": {"notes": ["Every transition is moved up by 0.44 eV, which makes the least direct gap 2.65 eV, as in HSE06. The band gap in HSE06 is 2.15 eV, and without phonons nothing is absorbed between the two.", "The transition across r²SCAN's least direct gap, at Γ, is allowed: its Kane energy 2|p|²/m is 4.68 eV, as a mean over polarisations (7.0 across c and 0.00 along c). That is summed over the 2 transitions within about 0.03 eV of the lowest.", "Some polarisation reaches 1 per μm at 2.67 eV, and at 2.95 eV all of them do, a spread of 0.28 eV. By axis, it is first reached at 2.67 eV across c and 2.95 eV along c.", "Up to 10 eV, the mean ε₂, smoothed, has peaks of 11 at 6.2 eV and 5.2 at 8.1 eV.", "The mean index rises by 0.1507 from 656 to 486 nm, for an Abbe number of 10.4, which doesn't count, since the crystal absorbs at or near those wavelengths.", "The mean indices, the absorption, its onsets and the efficiency are from n and k averaged over the three principal polarisations, whose permittivities are the eigenvalues of the complex tensor. The electronic permittivity is the mean of those eigenvalues in the static limit, and so needn't be the mean index squared.", "Sunlight (AM1.5G) offers 11.5 mA/cm² above the band gap of 2.15 eV, of which a film 500 nm thick on a mirror, with no reflection at its front, absorbs 4.1 by direct transitions. With only the radiative loss of a perfect absorber with that gap, a film's efficiency would be 6.8%. With so indirect a gap a real film also absorbs with a phonon's help, as silicon does, and could be far more efficient.", "Spin–orbit coupling, which is left out, narrows the least direct gap by an estimated 0.67 eV, and may move the onsets by as much. The absorption at 589 nm could then be much stronger. A solar cell's efficiency could be far from this one. That estimate is from r²SCAN's gaps with and without the coupling, in our DFT code.", "The remaining notes are on the crystal's structure and ground state.", "The earlier builds can't add it with PAW files that hold 4f electrons in the core. The two runs' gaps are 1.32 eV with the coupling and 1.74 eV without it, and the gap that is given adds that change to the ground state's own."], "on_the_method": {"known_error": "We have no test with 4f electrons held in the core, and in our tests on 54 other crystals with direct gaps over 1.2 eV, it missed the refractive index measured below the gap by 3% on average."}}, "run_times": {"this_property": ["Our DFT code, HSE06 single point with band energies (8 atoms, 64 k-points, bands at 1 k-point): 28 s on 16 vCPUs (AMD EPYC).", "Our DFT code, r²SCAN single point with independent-particle optics, 2 runs (8 atoms, 100 k-points): 8 s (1 k-point for the optics, 19 empty bands) and 72 s (35 empty bands) on 4 vCPUs (AMD EPYC).", "Together these used 13 vCPU-minutes."]}}